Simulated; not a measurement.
{"series": "Ions by the loss of Me from Hf(MeCp)ₙMe(OMe), in the gas", "what_changes": "the number of MeCp ligands, n", "about": "These values are gathered from the members' own records, and the series may have further members that aren't given here. A pair of members is compared in the methods that have both. The methods disagree on it if two put it in opposite orders, each by more than any stated margin, and it's otherwise too close to tell if one is within that margin. Signs are counted likewise. A percentage is null where the mean size is within the margin. Agreement between methods doesn't show that they're right.", "quantities": [{"quantity": "the threshold at 0 K of dissociative attachment, with the electron on what is lost, in eV", "methods_and_checks": ["A threshold is the least energy that an electron has to bring for the parts at rest, with no barrier or resonance calculated, and a negative one means that the step gives out energy. Single points in PySCF, in a triple-zeta basis with diffuse functions (quadruple zeta for CCSD(T)), on ωB97X-D3(BJ) structures, with a shared spin–orbit shift and, unless the value is vertical, zero-point energy. A member may never have been made. Each ion has the lowest form that any start reached. Other isomers weren't searched for, and may lie lower. Thresholds of attachment aren't checked against measurements."], "members": [{"member": "e⁻ + HfMe(OMe) → Hf(OMe) + CH3⁻", "ωB97M-V": 2.88, "PBE0-D3(BJ)": 2.93, "r²SCAN-D4": 2.77, "B2GP-PLYP-D3(BJ)": 2.97, "CCSD(T)": 2.87}, {"member": "e⁻ + Hf(MeCp)Me(OMe) → Hf(MeCp)(OMe) + CH3⁻", "note": "In ωB97M-V, Hf(MeCp)(OMe) is a mixture of spins (⟨S²⟩ is 0.25, against 0.00 for a pure singlet), and no energy is corrected for that.", "ωB97M-V": 3.0, "PBE0-D3(BJ)": 3.18, "r²SCAN-D4": 3.21, "B2GP-PLYP-D3(BJ)": 3.15}, {"member": "e⁻ + Hf(MeCp)2Me(OMe) → Hf(MeCp)2(OMe) + CH3⁻", "ωB97M-V": 2.81, "PBE0-D3(BJ)": 2.76, "r²SCAN-D4": 2.7, "B2GP-PLYP-D3(BJ)": 2.86}], "agreement": {"margin": 0.05, "all methods": {"on_each_member's_sign": {"agree": 3, "disagree": 0}, "on_each_pair's_order": {"agree": 3, "disagree": 0}}, "PBE0-D3(BJ) against ωB97M-V": {"on_each_member's_sign": {"agree": 3, "disagree": 0}, "on_each_pair's_order": {"agree": 3, "disagree": 0}, "mean_difference": 0.06, "mean_absolute_difference_as_percent_of_the_mean_size": 3.2, "mean_absolute_difference_in_changes_between_members_as_percent_of_their_mean_size": 121.1}, "r²SCAN-D4 against ωB97M-V": {"on_each_member's_sign": {"agree": 3, "disagree": 0}, "on_each_pair's_order": {"agree": 3, "disagree": 0}, "mean_difference": -0.00333, "mean_absolute_difference_as_percent_of_the_mean_size": 4.9, "mean_absolute_difference_in_changes_between_members_as_percent_of_their_mean_size": 168.4}, "B2GP-PLYP-D3(BJ) against ωB97M-V": {"on_each_member's_sign": {"agree": 3, "disagree": 0}, "on_each_pair's_order": {"agree": 3, "disagree": 0}, "mean_difference": 0.0967, "mean_absolute_difference_as_percent_of_the_mean_size": 3.3, "mean_absolute_difference_in_changes_between_members_as_percent_of_their_mean_size": 52.6}}}, {"quantity": "the threshold at 0 K of dissociative ionisation, in eV", "methods_and_checks": ["A threshold is the least energy that an electron has to bring for the parts at rest, with no barrier or resonance calculated, and a negative one means that the step gives out energy. Single points in PySCF, in a triple-zeta basis with diffuse functions (quadruple zeta for CCSD(T)), on ωB97X-D3(BJ) structures, with a shared spin–orbit shift and, unless the value is vertical, zero-point energy. A member may never have been made. Each ion has the lowest form that any start reached. Other isomers weren't searched for, and may lie lower. The check that follows covers only the members that are marked as within it. On 16 measured thresholds of dissociative ionisation (of halomethanes, three hydrides and three carbonyls), ωB97M-V is off by a mean of 0.25 eV (2.1%), which passes the limit of 3% that was set beforehand, as do its trends."], "members": [{"member": "e⁻ + HfMe(OMe) → Hf(OMe)⁺ + CH3 + 2 e⁻", "note": "In the reference determinant of CCSD(T), Hf(OMe)⁺ is a mixture of spins (⟨S²⟩ is 0.44, against 0.00 for a pure singlet), which makes CCSD(T) less sure.", "ωB97M-V": 9.04, "PBE0-D3(BJ)": 8.99, "r²SCAN-D4": 8.74, "B2GP-PLYP-D3(BJ)": 8.95, "CCSD(T)": 9.07}, {"member": "e⁻ + Hf(MeCp)2Me(OMe) → Hf(MeCp)2(OMe)⁺ + CH3 + 2 e⁻", "ωB97M-V": 8.11, "PBE0-D3(BJ)": 7.97, "r²SCAN-D4": 7.93, "B2GP-PLYP-D3(BJ)": 8.03}], "agreement": {"margin": 0.05, "all methods": {"on_each_member's_sign": {"agree": 2, "disagree": 0}, "on_each_pair's_order": {"agree": 1, "disagree": 0}}, "PBE0-D3(BJ) against ωB97M-V": {"on_each_member's_sign": {"agree": 2, "disagree": 0}, "on_each_pair's_order": {"agree": 1, "disagree": 0}, "mean_difference": -0.095, "mean_absolute_difference_as_percent_of_the_mean_size": 1.1, "mean_absolute_difference_in_changes_between_members_as_percent_of_their_mean_size": 9.7}, "r²SCAN-D4 against ωB97M-V": {"on_each_member's_sign": {"agree": 2, "disagree": 0}, "on_each_pair's_order": {"agree": 1, "disagree": 0}, "mean_difference": -0.24, "mean_absolute_difference_as_percent_of_the_mean_size": 2.8, "mean_absolute_difference_in_changes_between_members_as_percent_of_their_mean_size": 12.9}, "B2GP-PLYP-D3(BJ) against ωB97M-V": {"on_each_member's_sign": {"agree": 2, "disagree": 0}, "on_each_pair's_order": {"agree": 1, "disagree": 0}, "mean_difference": -0.085, "mean_absolute_difference_as_percent_of_the_mean_size": 1.0, "mean_absolute_difference_in_changes_between_members_as_percent_of_their_mean_size": 1.1}}}]}